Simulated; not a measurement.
{"formula": "KEr2Cu3Se5", "space_group": "Cmcm", "property": "band gap under pressure", "method": {"name": "r²SCAN, from cells of slightly less and more volume with the shape and atoms relaxed, at 0 K", "program": "our DFT code", "known_error": "In our tests of r²SCAN on nine mostly stiff crystals without moments, the gap's dE/d ln V was on average 1.0 eV from the measured one and its dE/dP 7 meV per GPa, though a soft crystal's error per GPa can be many times that; none of those tests used our PAW files with 4f in the core."}, "notes": ["With 4f held in the core, the band edges are those of the other electrons, and the real crystal may have a 4f level between them.", "The remaining notes are on the crystal's structure and ground state.", "Er is calculated as trivalent, with its 4f electrons held in the core, so their moment and levels are left out. Its PAW file is pslibrary's, regenerated with an added f projector that was set by agreement with VASP.", "r²SCAN puts Cu's and Ag's filled d levels too high, so such a compound's gap is typically 0.6 to 1.1 eV too narrow, and can close."], "values": {"gap_slope_with_pressure_meV_per_GPa": -50.7, "gap_slope_with_log_volume_eV": 2.61, "least_direct_gap_slope_with_log_volume_eV": 2.17, "hydrostatic_bulk_modulus_GPa": 51.4}, "structure": {"cell": {"a": 4.073, "b": 14.288, "c": 16.816}, "sites": [["K", "4c", 0, 0.0616, 0.25], ["Er", "8f", 0, 0.1927, 0.5935], ["Cu", "4c", 0, 0.34, 0.25], ["Cu", "8f", 0, 0.4166, 0.5284], ["Se", "4c", 0, 0.7493, 0.25], ["Se", "8f", 0, 0.1651, 0.0711], ["Se", "8f", 0, 0.4401, 0.1194]], "relaxed_in": "r²SCAN", "starting_structure": "a calculated one from the Materials Project"}, "ground_state": {"method": "r²SCAN", "program": "our DFT code", "energy_above_hull_meV_per_atom": 9, "band_gap_eV": 1.36, "magnetic_order_without_4f_moments": "none"}, "notes_on_the_results": {"notes": ["With 2% less and more volume (steps of 0.02 in ln V), and the shape and atoms relaxed, the pressure changes by +1.08 and −0.98 GPa, which is a bulk modulus of 51.4 GPa. Each 1% of volume changes a by 0.26%, b by 0.37% and c by 0.37%.", "The r²SCAN gap changes by −53 meV when squeezed and by +51 meV when stretched, so dE/d ln V is 2.61 eV and dE/dP is −50.7 meV per GPa.", "The least direct gap changes by −44 meV when squeezed and by +43 meV when stretched, so its dE/d ln V is 2.17 eV and its dE/dP is −42.2 meV per GPa."]}, "run_times": {"this_property": ["Our DFT code, r²SCAN relaxation in a fixed cell, 6 runs (22 atoms, 96 k-points): from 25 s (2 steps) to 1.9 min (5 steps) on 16 vCPUs, summing to 5.9 min.", "Our DFT code, r²SCAN single point with band energies, 3 runs (22 atoms, bands at 32 k-points): from 15 s to 17 s (both of those: 20 k-points) on 16 vCPUs, summing to 48 s.", "Together these used 1.8 vCPU-hours."]}}